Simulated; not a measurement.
{"formula": "RhF4", "space_group": "Fdd2", "property": "refractive index and optical absorption", "method": {"name": "r²SCAN by independent particles, moved to HSE06's gap, without excitons, local fields, phonons or spin–orbit coupling", "program": "dft", "known_error": "We have no test on magnets, and in our tests on 54 other crystals with direct gaps over 1.2 eV, it missed the refractive index measured below the gap by 3% on average."}, "notes": ["The onsets share the error of HSE06's gap. In our one test on a magnet of a 4d or 5d metal HSE06's gap was about 2 eV wider than the measured one, and in 44 magnetic insulators of 3d metals it missed by 0.7 eV on average.", "Coordinates of k are in the reciprocal axes of the conventional cell.", "The remaining notes are on the crystal's structure and ground state.", "r²SCAN can choose the wrong magnetic order, or give one to a crystal that really has none."], "caution": "Some of these results are doubtful; see the notes after them.", "values": {"refractive_index_at_long_wavelengths": 2.04, "electronic_permittivity": 4.15, "refractive_index_at_589_nm": 3.37, "refractive_index_at_589_nm_by_polarisation": {"along a": 3.27, "along b": 4.16, "along c": 2.47}, "birefringence_at_long_wavelengths": 0.173, "birefringence_at_589_nm": 1.695, "abbe_number": null, "onset_of_direct_absorption_at_1_per_μm_eV": 2.08, "onset_above_band_gap_eV": 0.2, "onset_of_direct_absorption_at_10_per_μm_eV": 2.09, "direct_absorption_at_589_nm_per_μm": 17, "efficiency_of_an_ideal_solar_cell_0.5_μm_thick_by_direct_absorption_percent": 16.3}, "structure": {"cell": {"a": 9.084, "b": 9.532, "c": 5.805}, "sites": [["Rh", "8a", 0, 0, 0], ["F", "16b", 0.1205, 0.0836, 0.2537], ["F", "16b", 0.1204, 0.0841, 0.789]], "relaxed_in": "r²SCAN", "starting_structure": "a calculated one from the Open Quantum Materials Database"}, "ground_state": {"method": "r²SCAN", "program": "dft", "energy_above_hull_meV_per_atom": 0, "magnetic_order": "ferromagnetic"}, "notes_on_the_results": {"notes": ["Every transition is moved up by 1.70 eV, which makes the least direct gap 2.08 eV, as in HSE06. The band gap in HSE06 is 1.88 eV, and without phonons nothing is absorbed between the two.", "The transition across r²SCAN's least direct gap, at a point near k = (0.52, 0.42, 0), is forbidden or nearly so: its Kane energy 2|p|²/m is under 0.01 eV. No transition at that point up to 3.0 eV higher has a mean Kane energy of 1 eV. But absorption is strong just above that gap, so the transition across the least direct gap doesn't describe the edge.", "Up to 9 eV, the mean ε₂, smoothed, has peaks of 4.6 at 2.2 eV, 5.3 at 4.4 eV, 2.0 at 5.7 eV and 7.2 at 8.2 eV.", "Light of 589 nm lies above the direct gap, so the index there is the real part of a complex one, which we haven't tested and which can change fast with the wavelength. The mean index doesn't rise from 656 nm to 486, where it is 2.42 and 1.57, so it has no Abbe number.", "Sunlight (AM1.5G) offers 17.6 mA/cm² above the band gap of 1.88 eV, of which a film 500 nm thick on a mirror, with no reflection at its front, absorbs 11.3 by direct transitions. With only the radiative loss of a perfect absorber with that gap, a film's efficiency would be 16.3%. That is as uncertain as the absorption near the edge.", "The shift exceeds the gap that it corrects, so the strength of the absorption near the edge is uncertain. Where that absorption is strong, the index is uncertain too, even at long wavelengths. In a magnet one shift for all transitions is crude, and those within an ion's own shell, which colour many such crystals, are missing.", "The remaining notes are on the crystal's structure and ground state.", "Without a U, the gap in r²SCAN of a compound with moments on an open d shell can be several times too narrow.", "The ground state leaves out spin–orbit coupling, which is strong on Rh, and can change or remove the moments, and with them the order and any gap."]}, "run_times": {"this_property": ["HSE06 single point with band energies (10 atoms, 4×4×4 k-mesh, bands at 2 k-points, spin-polarised): 40 s on 16 vCPUs (AMD EPYC).", "r²SCAN single point with independent-particle optics, 2 runs (10 atoms, 384 k-points, spin-polarised): 67 s (1 k-point for the optics, 23 empty bands) and 11 min (39 empty bands) on 4 vCPUs (AMD EPYC).", "Together these used 60 vCPU-minutes."]}}